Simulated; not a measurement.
{"formula": "MnP2S6", "space_group": "C2/c", "property": "relaxed structure and formation energy", "method": {"name": "r²SCAN", "program": "dft", "known_error": "On compounds other than oxides and halides in our tests, it missed measured formation enthalpies by 0.06 eV per atom and volumes by 1.6% on average. Its competing phases and elements may have used any of our builds. Put on one zero, their energies agreed within 0.13 meV per atom in nine of ten, but about one magnetic run in fifty ended in another state."}, "notes": ["A learned potential took the relaxation's first steps, and DFT finished it. No distortion of lower symmetry was looked for, except any that an order of spins or orbitals brings, so the crystal may be unstable against one.", "The hull is built from a list of measured and predicted phases of these elements, in the same method. Most of those were relaxed by a learned potential and then loosely by DFT, which in a few left the potential's cell as it was.", "In our tests the cohesive energies of 22 transition metals missed by 0.4 eV per atom on average, and a compound carries its elements' errors in proportion.", "A label such as S1 counts that element's sites, in the structure's order.", "r²SCAN can choose the wrong magnetic order, or give one to a crystal that really has none."], "caution": "Some of these results are doubtful; see the notes after them.", "structure": {"cell": {"a": 12.748, "b": 12.557, "c": 5.707, "beta": 116.45}, "sites": [["Mn", "4e", 0, 0.2166, 0.25], ["P", "8f", 0.2199, 0.4163, 0.6491], ["S", "8f", 0.1087, 0.0848, 0.1243], ["S", "8f", 0.1328, 0.2867, 0.6692], ["S", "8f", 0.1524, 0.4402, 0.2389]], "relaxed_in": "r²SCAN", "before_relaxation": {"source": "a calculated one from the Alexandria database", "space_group": "C2/c", "cell": {"a": 12.788, "b": 12.708, "c": 5.763, "beta": 116.53}, "sites": [["Mn", "4e", 0, 0.2173, 0.25], ["P", "8f", 0.2206, 0.4166, 0.6442], ["S", "8f", 0.1072, 0.0858, 0.1301], ["S", "8f", 0.1326, 0.2875, 0.6608], ["S", "8f", 0.1532, 0.4411, 0.2356]]}}, "values": {"formation_energy_eV_per_atom": -0.396, "energy_above_hull_meV_per_atom": 63, "cohesive_energy_eV_per_atom": 3.48, "band_gap_eV": 2.16, "gap_is_direct": false, "least_direct_gap_eV": 2.18, "density_g_per_cm3": 2.51, "volume_Å3_per_atom": 22.72, "magnetic_order": "antiferromagnetic", "kind_of_order_is_decided_in_this_method": true, "net_moment_μB_per_formula_unit": 0.0, "dimensions_of_bonding": 3, "is_polar": false, "nearest_neighbours_Å": {"P–S": 1.98, "Mn–S": 2.4}, "neighbours": {"Mn": "4 S (2 at 2.40 and 2 at 2.46 Å) [MnS₄, with angles of 96, 101, 107 and 137°]", "P": "4 S at 1.98 to 2.15 Å", "S1": "1 P at 1.98 Å and 1 Mn at 2.46 Å (P–S–Mn 115°)", "S2": "1 P at 2.00 Å and 1 Mn at 2.40 Å (P–S–Mn 114°)", "S3": "2 P at 2.13 and 2.15 Å (112° apart)"}, "lowest_mixture_of_other_formulas": [{"formula": "MnPS3", "space_group": "C2/m", "share_of_atoms": 0.556, "formation_energy_eV_per_atom": -0.668, "structure_is_from": "the Materials Project"}, {"formula": "P2S7", "space_group": "P2_1/c", "share_of_atoms": 0.25, "formation_energy_eV_per_atom": -0.178, "structure_is_from": "the Materials Project"}, {"formula": "P4S10", "space_group": "P-1", "share_of_atoms": 0.194, "formation_energy_eV_per_atom": -0.221, "structure_is_from": "the Materials Project"}], "energy_above_that_mixture_meV_per_atom": 63}, "notes_on_the_results": {"notes": ["Through its 4 S, Mn shares corners with 4 P. Through its 4 S, P shares corners with 2 Mn and 2 P (P–S–P 112°).", "The formation energy is relative to antiferromagnetic δ-Mn (lower in r²SCAN than its usual form), black P (measured enthalpies usually start from red P or else from white P, which lies higher) and orthorhombic S₈.", "Another structure of this formula, one from Alexandria in space group C2, lies 13 meV per atom below the crystal. That structure has a formation energy of −0.409 eV per atom and 22.0 Å³ per atom, and is listed with 9 atoms in its primitive cell. On its own mesh of k-points, that structure's gap is 0.7 eV in r²SCAN (a full calculation may find another magnetic order, and a gap that differs by about 1 eV).", "The band gap is indirect, from the zone-boundary point k = (0, 1, 0) to a point near k = (0.24, 0.01, −0.47). The least direct gap lies at the zone-boundary point k = (0, 1, 0). Here k is in the reciprocal axes of the conventional cell.", "Without a U, the gap in r²SCAN of a compound with moments on an open d shell can be several times too narrow."]}, "run_times": {"relaxation_and_ground_state": ["The learned potential PET-OMat, first guess at the structure, which DFT may not use (18 atoms): 12 s on 4 vCPUs (AMD EPYC).", "r²SCAN single point, 3 runs (18 atoms, 24 k-points, spin-polarised): from 20 s (light settings) to 25 s on 4 vCPUs (Intel Xeon), summing to 67 s.", "r²SCAN single point, 9 runs (spin-polarised): from 5 s (36 atoms, 12 k-points, light settings) to 31 s (18 atoms, 90 k-points) on 16 vCPUs, summing to 2.0 min.", "r²SCAN relaxation (18 atoms, 24 k-points, spin-polarised, 8 steps): 40 s on 16 vCPUs (Intel Xeon).", "r²SCAN single point with band energies, 3 runs (18 atoms, 90 k-points, spin-polarised): from 16 s (bands at 17 k-points) to 29 s (bands at 66 k-points) on 16 vCPUs, summing to 65 s.", "Together these used 66 vCPU-minutes."]}}